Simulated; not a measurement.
{"material": "amorphous SiO₂/largely crystalline HfO₂ with an oxide layer of 75% Ba and 25% Sc", "family": "dipole layers between amorphous silica and largely crystalline hafnia", "design": {"dopant": "Ba", "codopant": "Sc", "share": 25}, "added_cations_1e14_per_cm2": {"Ba": 5.44, "Sc": 1.81}, "method": "Learned potentials made this structure. NEP89 quenched the two films, and PET-MAD relaxed them, and then, with every mass set to 25 u, melted the middle of the stack at 5000 K, held it at 3200 K for 4.5 ps, cooled it to 1400 K in 9 ps and then to 100 K, and relaxed it. r²SCAN at 500 eV (PAW, Γ point, dipole correction) then relaxed it for up to 12 steps, towards 0.12 eV/Å. Atoms tagged 0 stayed where the potentials put them, and those tagged 2 moved as one body. The undoped stacks' and crystalline oxides' values were calculated beforehand in the DFT code, with the same PAW files. A threshold shift is the vacuum step of a blank, which is the same stack with a layer of HfO₂, less this stack's.", "check_against_measurements": "This method missed its check: for six elements, differences between mean shifts were 0.32 V off, where 0.25 was allowed and predicting no change gives 0.44. That supports a large change's direction, and not its size. The other quantities are unchecked. No measured shift was compared for Ba. Measured with Sc alone, in other stacks: −0.05 V for a whole film of its oxide, with fixed charge taken out (Adachi et al., ECS Transactions 11(4), 157, 2007).", "limits": "There is no silicon channel, gate metal or fixed charge, and the layer was put at the interface by hand. The potentials have no explicit long-range electrostatics. PET-MAD's energies favour large dipoles more than r²SCAN's do, so it probably exaggerates differences between layers. The slab's free faces can set its gap. The melt's height is fixed by an assumed volume for each oxide, which the added thickness mostly repeats.", "note": "This is one small glass. Its step scatters from glass to glass by 0.6 to 1.2 V, depending on the layer, so only the mean of many is a prediction. A state's shares are as the DFT code divides it among the atoms, and another division would give other shares.", "zero_of_the_shifts": "The blank only adds HfO₂ to HfO₂, which should shift nothing, yet its vacuum step lies 0.26 ± 0.05 V from that of the stack with no layer, for an unknown cause. So the zero of these shifts is unsure by about that much, and those from the blank were mostly more negative than the measured ones.", "threshold_shift_of_all_cells_V": {"mean": -1.13, "standard_error": 0.088, "cells": 126, "mean_from_the_stack_with_no_layer": -0.873}, "r2SCAN": {"vacuum_step_hafnia_less_silica_eV": -1.518, "slab_gap_eV": 3.611, "highest_filled_state_shares": {"Si": 0.05, "O": 0.92, "Hf": 0.0, "Sc": 0.0, "Ba": 0.02}, "lowest_empty_state_shares": {"Si": 0.0, "O": 0.39, "Hf": 0.61, "Sc": 0.0, "Ba": 0.0}, "threshold_shift_V": -0.574, "largest_force_left_eV_per_angstrom": 0.091, "dopants": {"Ba": {"effective_coordination_number": 5.57, "oxygen_bond_angstrom": 2.702, "share_of_its_oxygens_on_Si": 0.68, "share_of_its_oxygens_on_Hf": 0.32}, "Sc": {"effective_coordination_number": 4.16, "oxygen_bond_angstrom": 2.04, "share_of_its_oxygens_on_Si": 0.29, "share_of_its_oxygens_on_Hf": 0.57}}, "Si_O_Si_bridges": 43, "oxygens_on_one_Si": 10, "O_O_bonds": 0}, "structure_from_the_learned_potentials": {"cell_angstrom": [10.5, 10.5, 29.0], "elements": "Si O Si Si Si O O O O Si O O Si O O O O O Si O O Si O O Si Si O Si O Si O O O O Si O O Si O Si O O O Si Si O Si Si Si O Si O O O Si O O O O O O O O Si O O O O O Si O O O Hf Hf Hf Hf Hf Hf O Hf O Hf O O O O O Hf Hf O O O O Hf O O O Hf O O O O O Hf O O O O Hf Hf Hf Hf O O O O O O O O Hf O Hf O O O Hf O O O O Hf O O O O Hf O Hf O O Hf O O Sc Ba O O O O Ba Ba O O Ba Sc O Ba O Ba", "tags": "11110110001110111110001100100110001001000111100100111100011001000011011112122121111121212221122221111212121121221211221111211221112211222222122211111111111111111", "positions_angstrom": [[7.924, 8.856, 11.721], [9.086, 9.992, 11.819], [5.288, 8.665, 10.541], [2.153, 7.017, 9.279], [8.864, 7.868, 6.226], [0.01, 1.647, 11.869], [5.38, 5.531, 13.124], [5.533, 2.681, 6.563], [7.373, 4.471, 5.923], [2.384, 2.802, 8.778], [3.651, 0.488, 14.818], [9.393, 4.378, 10.17], [5.032, 4.735, 11.776], [10.433, 10.126, 8.454], [4.209, 9.83, 10.096], [8.856, 1.192, 9.711], [1.203, 5.69, 9.483], [3.22, 1.678, 9.605], [7.526, 7.49, 9.137], [9.747, 3.645, 5.274], [7.304, 3.575, 8.367], [9.928, 2.061, 5.654], [6.469, 9.517, 11.371], [2.183, 8.883, 13.053], [4.35, 5.27, 8.683], [6.373, 3.944, 7.073], [2.078, 7.776, 10.679], [0.784, 9.171, 7.442], [3.167, 4.187, 8.564], [2.222, 4.678, 12.731], [0.878, 4.492, 11.826], [6.188, 0.344, 5.544], [8.029, 0.079, 7.389], [1.421, 7.861, 8.127], [0.526, 4.449, 10.248], [2.064, 2.247, 7.315], [4.922, 0.519, 7.897], [6.258, 2.011, 11.911], [10.311, 8.581, 6.304], [8.949, 4.845, 6.056], [3.718, 6.763, 8.762], [2.564, 6.248, 12.931], [8.385, 7.983, 10.409], [8.434, 4.633, 8.878], [4.576, 0.768, 9.47], [1.906, 10.106, 6.758], [2.13, 1.106, 6.182], [9.153, 1.067, 11.338], [5.07, 1.144, 6.396], [5.334, 5.141, 7.414], [5.214, 0.986, 14.837], [6.236, 10.292, 15.032], [5.61, 1.474, 10.501], [7.532, 5.887, 9.286], [7.746, 10.481, 5.784], [3.649, 1.097, 5.598], [9.071, 6.394, 5.55], [5.011, 5.066, 10.163], [6.233, 3.613, 11.801], [9.815, 1.931, 7.283], [0.899, 1.515, 5.183], [5.392, 1.621, 13.269], [9.45, 4.824, 7.612], [9.256, 0.728, 8.222], [8.181, 7.773, 7.71], [7.981, 8.925, 5.344], [3.527, 3.994, 12.011], [7.817, 1.678, 12.065], [8.751, 1.072, 5.066], [1.742, 7.55, 12.261], [6.062, 8.142, 9.185], [1.052, 3.07, 9.607], [0.014, 1.299, 18.438], [7.038, 9.166, 23.504], [5.313, 7.246, 18.05], [8.788, 6.581, 22.405], [5.286, 1.33, 22.403], [3.326, 5.071, 19.734], [5.286, 6.579, 22.406], [5.208, 6.839, 16.197], [7.252, 5.105, 19.773], [7.853, 8.03, 13.076], [8.682, 2.422, 18.858], [3.234, 6.062, 18.02], [1.785, 10.46, 23.874], [7.39, 5.955, 17.925], [0.041, 5.173, 21.926], [1.752, 6.365, 20.234], [0.037, 9.168, 23.505], [1.786, 6.58, 22.41], [0.033, 10.422, 21.921], [1.903, 1.022, 20.3], [1.589, 3.872, 19.756], [3.535, 10.417, 21.919], [0.037, 3.916, 23.507], [7.038, 2.443, 22.115], [1.784, 2.766, 23.93], [5.299, 5.933, 19.915], [9.152, 5.704, 16.811], [3.476, 0.776, 18.109], [8.809, 6.336, 20.291], [8.788, 8.017, 23.932], [6.768, 3.387, 18.704], [5.286, 10.458, 23.876], [6.99, 9.964, 19.783], [0.038, 7.698, 22.115], [9.56, 4.332, 15.37], [8.797, 3.785, 20.317], [8.785, 10.459, 23.88], [3.653, 9.973, 19.814], [8.788, 1.33, 22.405], [3.537, 9.166, 23.503], [10.462, 10.3, 19.845], [1.786, 8.02, 23.933], [0.708, 0.996, 14.917], [5.294, 8.976, 20.367], [7.039, 10.416, 21.919], [3.536, 7.692, 22.118], [5.278, 1.006, 20.06], [8.9, 9.235, 19.368], [3.736, 8.521, 18.339], [5.37, 1.956, 18.192], [0.036, 2.45, 22.112], [2.015, 2.251, 18.676], [0.172, 6.419, 18.037], [7.038, 7.693, 22.116], [8.784, 5.208, 23.876], [1.843, 7.713, 18.13], [8.751, 1.076, 20.362], [1.889, 2.508, 16.703], [5.287, 2.766, 23.929], [3.533, 5.165, 21.923], [10.44, 5.163, 19.755], [6.514, 8.792, 18.159], [7.034, 5.167, 21.921], [3.536, 2.443, 22.116], [5.285, 5.207, 23.879], [3.535, 3.914, 23.507], [8.788, 2.767, 23.932], [1.784, 1.332, 22.401], [3.918, 3.336, 18.759], [5.287, 8.017, 23.93], [7.037, 3.914, 23.504], [1.786, 5.209, 23.886], [5.323, 2.106, 16.087], [0.581, 2.968, 15.26], [8.687, 5.618, 12.99], [0.195, 7.187, 12.503], [4.693, 7.58, 11.472], [9.08, 7.221, 15.652], [1.582, 9.076, 19.593], [2.346, 0.931, 12.355], [8.086, 9.477, 16.499], [7.222, 0.93, 18.216], [1.97, 3.895, 14.119], [10.308, 9.026, 14.126], [2.165, 0.38, 16.13], [9.762, 4.008, 18.083], [4.327, 4.607, 15.455], [1.477, 9.013, 16.662], [4.991, 8.119, 13.858]]}, "structure_after_r2SCAN": {"cell_angstrom": [10.5, 10.5, 29.0], "elements": "Si O Si Si Si O O O O Si O O Si O O O O O Si O O Si O O Si Si O Si O Si O O O O Si O O Si O Si O O O Si Si O Si Si Si O Si O O O Si O O O O O O O O Si O O O O O Si O O O Hf Hf Hf Hf Hf Hf O Hf O Hf O O O O O Hf Hf O O O O Hf O O O Hf O O O O O Hf O O O O Hf Hf Hf Hf O O O O O O O O Hf O Hf O O O Hf O O O O Hf O O O O Hf O Hf O O Hf O O Sc Ba O O O O Ba Ba O O Ba Sc O Ba O Ba", "tags": "11110110001110111110001100100110001001000111100100111100011001000011011112122121111121212221122221111212121121221211221111211221112211222222122211111111111111111", "positions_angstrom": [[7.923, 8.887, 11.683], [9.098, 10.008, 11.76], [5.294, 8.682, 10.506], [2.156, 7.011, 9.264], [8.864, 7.868, 6.226], [0.021, 1.67, 11.869], [5.384, 5.525, 13.085], [5.533, 2.681, 6.563], [7.373, 4.471, 5.923], [2.384, 2.802, 8.778], [3.733, 0.367, 14.689], [9.388, 4.386, 10.164], [5.055, 4.736, 11.731], [10.433, 10.126, 8.454], [4.208, 9.857, 10.106], [8.863, 1.222, 9.7], [1.2, 5.69, 9.47], [3.229, 1.687, 9.606], [7.513, 7.491, 9.122], [9.747, 3.645, 5.274], [7.304, 3.575, 8.367], [9.928, 2.061, 5.654], [6.47, 9.542, 11.33], [2.215, 8.843, 13.037], [4.35, 5.27, 8.683], [6.373, 3.944, 7.073], [2.116, 7.783, 10.655], [0.784, 9.171, 7.442], [3.167, 4.187, 8.564], [2.249, 4.65, 12.66], [0.886, 4.476, 11.795], [6.188, 0.344, 5.544], [8.029, 0.079, 7.389], [1.421, 7.861, 8.127], [0.521, 4.445, 10.224], [2.064, 2.247, 7.315], [4.922, 0.519, 7.897], [6.285, 2.038, 11.836], [10.311, 8.581, 6.304], [8.949, 4.845, 6.056], [3.718, 6.763, 8.762], [2.576, 6.216, 12.893], [8.372, 7.988, 10.39], [8.428, 4.636, 8.874], [4.585, 0.782, 9.458], [1.906, 10.106, 6.758], [2.13, 1.106, 6.182], [9.17, 1.094, 11.321], [5.07, 1.144, 6.396], [5.334, 5.141, 7.414], [5.259, 0.968, 14.691], [6.351, 10.338, 14.867], [5.664, 1.505, 10.416], [7.524, 5.891, 9.277], [7.746, 10.481, 5.784], [3.649, 1.097, 5.598], [9.071, 6.394, 5.55], [5.052, 5.084, 10.132], [6.275, 3.637, 11.735], [9.815, 1.931, 7.283], [0.899, 1.515, 5.183], [5.372, 1.645, 13.153], [9.45, 4.824, 7.612], [9.256, 0.728, 8.222], [8.181, 7.773, 7.71], [7.981, 8.925, 5.344], [3.548, 3.992, 11.914], [7.831, 1.689, 12.049], [8.751, 1.072, 5.066], [1.772, 7.525, 12.226], [6.059, 8.166, 9.149], [1.038, 3.065, 9.584], [-0.011, 1.252, 18.212], [7.006, 9.122, 23.275], [5.269, 7.231, 17.889], [8.756, 6.538, 22.176], [5.253, 1.286, 22.174], [3.296, 5.03, 19.513], [5.253, 6.535, 22.178], [5.229, 6.82, 16.048], [7.225, 5.065, 19.55], [7.853, 8.071, 13.04], [8.654, 2.376, 18.635], [3.203, 6.016, 17.8], [1.752, 10.416, 23.645], [7.394, 5.905, 17.718], [0.008, 5.129, 21.697], [1.722, 6.332, 20.005], [0.005, 9.124, 23.276], [1.753, 6.536, 22.181], [0.001, 10.378, 21.692], [1.865, 0.983, 20.078], [1.567, 3.837, 19.542], [3.502, 10.373, 21.69], [0.004, 3.872, 23.278], [7.005, 2.399, 21.886], [1.752, 2.722, 23.702], [5.268, 5.9, 19.711], [9.141, 5.612, 16.594], [3.446, 0.736, 17.901], [8.786, 6.294, 20.069], [8.755, 7.973, 23.703], [6.734, 3.348, 18.505], [5.253, 10.414, 23.647], [6.955, 9.932, 19.564], [0.005, 7.654, 21.886], [9.546, 4.234, 15.156], [8.772, 3.744, 20.086], [8.752, 10.415, 23.651], [3.611, 9.928, 19.596], [8.755, 1.286, 22.176], [3.504, 9.122, 23.274], [10.43, 10.263, 19.619], [1.754, 7.976, 23.705], [0.8, 0.92, 14.709], [5.256, 8.932, 20.148], [7.006, 10.372, 21.69], [3.503, 7.648, 21.889], [5.25, 0.956, 19.847], [8.87, 9.198, 19.14], [3.688, 8.492, 18.116], [5.354, 1.924, 17.997], [0.004, 2.406, 21.883], [1.988, 2.22, 18.464], [0.152, 6.362, 17.813], [7.005, 7.649, 21.887], [8.751, 5.164, 23.648], [1.804, 7.665, 17.946], [8.724, 1.038, 20.137], [1.872, 2.446, 16.502], [5.254, 2.722, 23.7], [3.5, 5.121, 21.694], [10.417, 5.121, 19.531], [6.461, 8.783, 17.952], [7.002, 5.123, 21.692], [3.503, 2.399, 21.887], [5.252, 5.164, 23.65], [3.503, 3.871, 23.278], [8.756, 2.723, 23.704], [1.751, 1.288, 22.172], [3.892, 3.301, 18.554], [5.254, 7.973, 23.701], [7.004, 3.87, 23.276], [1.754, 5.165, 23.657], [5.315, 2.095, 15.924], [0.572, 2.874, 15.044], [8.673, 5.628, 12.894], [0.219, 7.177, 12.418], [4.714, 7.578, 11.422], [9.097, 7.1, 15.42], [1.545, 9.031, 19.403], [2.373, 0.86, 12.268], [8.097, 9.352, 16.342], [7.196, 0.896, 18.0], [2.028, 3.847, 14.038], [10.32, 9.008, 14.024], [2.212, 0.313, 15.968], [9.768, 3.941, 17.867], [4.295, 4.579, 15.372], [1.407, 8.977, 16.508], [5.026, 8.14, 13.799]]}, "run_times": ["melt and quench of 2 cells with the learned potential PET-MAD, 64 runs (161 atoms): 2,143 to 4,355 s each on 4 vCPUs (AMD EPYC, Intel Xeon).", "r²SCAN relaxation, 127 runs (161 atoms): 105 to 1,159 s each on 16 vCPUs (AMD EPYC, Intel Xeon).", "HSE06 single point, 4 runs (161 atoms): 403 to 1,160 s each on 16 vCPUs (AMD EPYC, Intel Xeon)."]}